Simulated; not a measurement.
{"formula": "Mg2B2O5", "space_group": "P-1", "property": "electric field gradients and quadrupole couplings", "method": {"name": "r²SCAN", "program": "dft", "known_error": "In our tests on 74 crystals, 83 quadrupole couplings of various elements lay typically 10% from the measured ones, and within 25% four times in five, though small ones can be far off."}, "notes": ["The gradients are for atoms at rest. Vzz is the tensor's principal value of largest size. A coupling is the size of eQVzz/h, for the isotope's tabulated quadrupole moment Q (Stone, IAEA, INDC(NDS)-0833, 2021). A site's number counts its element's sites in the structure's order.", "The remaining notes are on the crystal's structure and ground state.", "The gap in r²SCAN is typically 20 to 30% too narrow, by our tests."], "caution": "Some of these results are doubtful; see the notes after them.", "structure": {"cell": {"a": 3.111, "b": 6.161, "c": 9.203, "alpha": 104.43, "beta": 90.28, "gamma": 92.09}, "sites": [["Mg", "2i", 0.2314, 0.2098, 0.3543], ["Mg", "2i", 0.2655, 0.6271, 0.8973], ["B", "2i", 0.1642, 0.1205, 0.8308], ["B", "2i", 0.1996, 0.6817, 0.3569], ["O", "2i", 0.0631, 0.8618, 0.3001], ["O", "2i", 0.2356, 0.3042, 0.9466], ["O", "2i", 0.2419, 0.4776, 0.2583], ["O", "2i", 0.2706, 0.7248, 0.5053], ["O", "2i", 0.277, 0.9069, 0.8197]], "relaxed_in": "r²SCAN", "starting_structure": "a measured one from the Crystallography Open Database"}, "values": {"sites": {"Mg1": {"Vzz_1e21_V_per_m2": 0.85, "asymmetry": 0.78, "isotope": "25Mg", "quadrupole_coupling_size_MHz": 4.08, "highest_NQR_line_MHz": 1.12}, "Mg2": {"Vzz_1e21_V_per_m2": 0.74, "asymmetry": 0.34, "isotope": "25Mg", "quadrupole_coupling_size_MHz": 3.57, "highest_NQR_line_MHz": 1.05}, "B1": {"Vzz_1e21_V_per_m2": 2.71, "asymmetry": 0.49, "Vzz_axis": "at 89° to its shortest bond (to O)", "isotope": "11B", "quadrupole_coupling_size_MHz": 2.66, "highest_NQR_line_MHz": 1.38}, "B2": {"Vzz_1e21_V_per_m2": 2.79, "asymmetry": 0.49, "Vzz_axis": "at 89° to its shortest bond (to O)", "isotope": "11B", "quadrupole_coupling_size_MHz": 2.74, "highest_NQR_line_MHz": 1.42}, "O1": {"Vzz_1e21_V_per_m2": 8.74, "asymmetry": 0.66, "isotope": "17O", "quadrupole_coupling_size_MHz": 5.41, "highest_NQR_line_MHz": 1.51}, "O2": {"Vzz_1e21_V_per_m2": -5.95, "asymmetry": 0.87, "isotope": "17O", "quadrupole_coupling_size_MHz": 3.68, "highest_NQR_line_MHz": 0.995}, "O3": {"Vzz_1e21_V_per_m2": -6.01, "asymmetry": 0.81, "isotope": "17O", "quadrupole_coupling_size_MHz": 3.72, "highest_NQR_line_MHz": 1.02}, "O4": {"Vzz_1e21_V_per_m2": -8.08, "asymmetry": 0.47, "isotope": "17O", "quadrupole_coupling_size_MHz": 5.0, "highest_NQR_line_MHz": 1.44}, "O5": {"Vzz_1e21_V_per_m2": -6.21, "asymmetry": 0.85, "isotope": "17O", "quadrupole_coupling_size_MHz": 3.84, "highest_NQR_line_MHz": 1.04}}}, "ground_state": {"method": "r²SCAN", "program": "dft", "energy_above_hull_meV_per_atom": 0, "magnetic_order": "none"}, "notes_on_the_results": {"notes": ["By Löwdin's projections, B1's p orbital along the axis of Vzz holds 0.53 electrons, and the two across it 0.64 each on average; B2's p orbital along the axis of Vzz holds 0.52 electrons, and the two across it 0.64 each on average. These counts move charge from anions to cations, so they compare only between sites with like neighbours, and to about 0.03 electron. So small an imbalance says little about the gradient.", "Where the asymmetry is near 1, Vzz's sign and axis say little."]}, "run_times": {"this_property": ["r²SCAN single point with electric field gradients (18 atoms, 240 k-points): 11 s on 16 vCPUs (Intel Xeon).", "r²SCAN single point (18 atoms, 240 k-points): 13 s on 16 vCPUs (AMD EPYC).", "Together these used 6.4 vCPU-minutes."]}}